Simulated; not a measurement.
{"material": "amorphous In₇₂Ga₁₈Zn₁₀ oxide", "nominal_atomic_percent": {"Ga": 7.35, "In": 29.39, "O": 59.18, "Zn": 4.08}, "how_its_cells_were_made": "The learned potential PET-MAD-S 1.6 cooled 6 melts of about 100 atoms (starting temperature 3200 to 3400 K) at 71 to 210 K/ps, with its pressure corrected to DFT's, to 45% of their starting temperature, and then to 300 K in a few ps. VASP, in r²SCAN+rVV10 without spin, then relaxed each glass's atoms and volume at 0 K. Springs kept the hot anions from pairing. So fast a quench leaves more disorder than a real glass has, and the composition may really crystallise or unmix.", "cell": "Number 2 of 6. One cell's values scatter about the glass's.", "atoms_in_the_cell": {"Ga": 7, "In": 29, "O": 58, "Zn": 4}, "structure": {"method": "A learned potential's quench, last relaxed in r²SCAN+rVV10 by our DFT code.", "cubic_cell_side_angstrom": 10.822, "positions_angstrom": {"Ga": [[7.43, 6.64, 2.59], [9.52, 7.79, 5.27], [0.93, 7.47, 7.23], [0.38, 4.72, 9.81], [10.28, 2.57, 3.04], [6.44, 3.88, 6.38], [1.48, 1.99, 9.58]], "In": [[8.8, 1.28, 5.71], [5.13, 3.26, 0.53], [4.0, 3.62, 4.89], [1.31, 2.35, 6.03], [8.2, 4.06, 0.15], [9.16, 8.55, 0.46], [0.4, 0.25, 1.14], [1.65, 5.74, 4.85], [1.61, 7.6, 10.11], [5.6, 9.16, 2.42], [0.58, 10.09, 4.74], [7.86, 0.67, 0.37], [10.34, 5.75, 2.43], [8.23, 6.54, 8.36], [4.11, 0.07, 10.38], [5.06, 6.5, 10.38], [6.68, 6.89, 5.51], [5.91, 9.26, 8.17], [7.2, 3.07, 3.19], [9.52, 4.68, 5.47], [9.32, 2.68, 8.35], [3.29, 0.82, 2.99], [4.57, 6.03, 2.6], [10.05, 9.74, 8.39], [2.12, 8.31, 2.16], [6.2, 1.64, 8.47], [3.75, 8.9, 5.21], [2.23, 3.92, 1.58], [3.45, 3.91, 8.31]], "O": [[2.32, 10.19, 5.84], [6.45, 5.07, 2.98], [6.77, 7.97, 3.75], [8.82, 6.29, 4.12], [3.9, 5.89, 8.76], [2.49, 4.2, 6.33], [7.59, 9.67, 1.52], [6.45, 7.44, 9.04], [1.23, 8.92, 8.52], [5.19, 5.35, 5.71], [10.5, 3.41, 6.81], [7.72, 5.23, 6.62], [8.17, 7.87, 6.59], [5.19, 8.1, 6.46], [10.77, 1.26, 4.76], [7.52, 0.61, 4.27], [10.67, 2.8, 9.92], [1.62, 10.28, 2.84], [8.85, 3.0, 4.39], [5.89, 7.25, 1.4], [4.48, 2.08, 9.76], [9.48, 0.97, 2.13], [2.88, 1.92, 4.72], [8.77, 6.7, 1.33], [6.8, 2.28, 1.37], [1.0, 2.26, 2.01], [3.95, 5.02, 0.86], [0.28, 4.29, 3.92], [1.96, 1.5, 7.87], [3.93, 9.69, 8.73], [3.84, 7.89, 3.36], [6.32, 10.72, 9.84], [0.48, 8.68, 0.79], [3.25, 7.72, 0.45], [1.95, 0.54, 10.58], [9.27, 4.91, 9.33], [6.35, 4.74, 10.42], [7.84, 2.28, 9.78], [2.15, 3.72, 9.87], [3.85, 2.57, 2.03], [9.63, 0.69, 7.53], [10.7, 6.37, 6.03], [6.19, 0.13, 7.01], [0.93, 6.21, 8.74], [9.76, 9.08, 3.93], [10.66, 8.89, 6.42], [4.21, 10.37, 1.5], [7.65, 2.56, 7.02], [3.06, 4.9, 3.5], [9.16, 3.91, 1.96], [0.78, 5.34, 0.73], [0.96, 7.02, 3.31], [2.49, 7.24, 6.16], [9.35, 8.01, 9.29], [5.9, 2.78, 4.83], [9.65, 10.54, 10.44], [5.08, 3.13, 7.38], [4.75, 10.42, 4.08]], "Zn": [[5.84, 0.68, 5.22], [4.13, 6.51, 7.03], [2.43, 10.38, 7.76], [8.53, 10.29, 3.15]]}}, "density": {"method": "The volume that VASP's r²SCAN+rVV10 gave after the learned potential's quench.", "known_error": "It was 4% from the measured density (root mean square) in 45 oxide glasses and dense films.", "g_per_cm3": 6.56}, "thermal_conductivity": {"method": "Calculated by the harmonic theory of Allen and Feldman, in r²SCAN+rVV10 without spin, by our plane-wave PAW DFT code. That relaxed the cell's atoms again at its volume, to 0.003 eV/Å, and found its force constants by perturbation theory, at 500 eV and Γ. They were interpolated to 4×4×4 wavevectors, with the long-ranged forces of the Born charges. A mode's diffusivity sums its couplings to the others by the heat flux, and we gave that sum's delta function a Gaussian's standard deviation of 1 meV, which is four spacings of the lower half of the modes. The modes have Bose–Einstein statistics, and the structure is frozen at every temperature. Anharmonicity, the long free paths of sound waves, any electrons' heat and a film's interfaces are left out.", "known_error": "It usually reads low, and it failed its check on films. For about 55 bulk oxide glasses at room temperature, it gave a median 0.8 of the measured value, and 0.65 to 1.1 for eight in ten. About a quarter of those were measured as diffusivities, which we multiplied by our own heat capacities. For 19 oxide and nitride films the median was 0.8 too, but that range was 0.5 to 1.6, and it predicted the changes between one laboratory's films no better than assuming none. In–Zn and In–Ga–Zn oxides read 0.45 to 0.75, and no oxide of Hf or Zr could be checked. Other temperatures are nearly unchecked, and the cold values can be much lower still, as Si₃N₄'s was at 100 K.", "at_300_k_w_per_m_k": 0.782, "along_x_y_and_z_at_300_k_w_per_m_k": [0.827, 0.759, 0.761], "by_temperature_w_per_m_k": {"100 K": 0.45, "150 K": 0.583, "200 K": 0.675, "250 K": 0.739, "300 K": 0.782, "400 K": 0.835, "500 K": 0.864, "600 K": 0.88}}, "dielectric_response": {"method": "Perturbation theory in r²SCAN+rVV10 by our DFT code, on a shifted 2×2×2 mesh, with the ions' part from the harmonic modes at Γ. One soft mode can dominate that part in a cell.", "known_error": "These weren't themselves checked against measurements. In 356 oxide cells both constants were a median 2% above those of a method in VASP, whose static constant erred by about 25% against measured oxides. That one was 1.6 to 1.8 times too high for five of nine films with much La or Zr, and only 0.4 to 0.6 of the four highest measured constants, those of Nb₂O₅, SrTa₂O₆, LaLuO₃ and a bismuth borate.", "electronic_dielectric_constant": 4.36, "static_dielectric_constant": 20.0, "mean_born_charges_e": {"Ga": 3.02, "In": 3.24, "O": -2.13, "Zn": 2.14}}, "notes_on_the_results": {"remarks": ["1 of the 6 melts showed Bragg peaks at first, and ended amorphous only when cooled again, faster."]}, "run_times": ["r²SCAN+rVV10 relaxation, perturbation theory with a field and Allen–Feldman sums in our DFT code (98 atoms): 599 s on 16 vCPUs (AMD EPYC)."]}